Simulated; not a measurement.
{"fragment": "H2O", "formula": "H2O", "face": "NiAl(110)", "about": "Part of a network of reactions for the thermal atomic layer deposition of NiAl on itself. The slab was cut from the crystal at rev-vdW-DF2's lattice (a = 2.881 Å), and is 6.2 Å thick, with its lowest 50% of atoms held and Al and Ni outermost. In rev-vdW-DF2 it had the lowest surface energy of 8 endings of 5 low-index faces that aren't polar, each in its smallest cell, at chemical potentials midway between those of the film's equilibria with its two neighbouring solids. In rev-vdW-DF2's tests of this slab with Cl, CO and an adatom, a finer k-mesh than the energies' moved an energy of adsorption by up to 0.02 eV (1.2%), a wider cell (where the site was the same) by 0.01 eV (1.1%), and more held layers by 0.04 eV (2.9%), where the percentages are of those energies' mean size.", "method": "Plane-wave PAW DFT. rev-vdW-DF2 made the structures and vibrations, from starts that learned potentials proposed, and r²SCAN+rVV10, optB88-vdW and RPBE are single points on those structures. optB88-vdW is close kin to rev-vdW-DF2, so their agreement shows little, and RPBE has no dispersion, so it binds large fragments too weakly. A star marks what is adsorbed. Each fragment is alone in its cell on a clean face, where a film that grows is crowded and rough. Energies are electronic, with no zero-point energy unless they say so. The slab is Al32Ni32, with its lowest 32 atoms held, in a cell of 0.94 nm² by 22.5 Å, with a dipole correction. Its k-mesh is 2×2 shifted for structures and 3×3 for energies, which are extrapolated from a Gaussian smearing of 0.2 eV. Each energy had a search for lower electronic states. rev-vdW-DF2's also tested for a magnet, and the other methods have spin only where it found one. Free molecules and solids were relaxed in rev-vdW-DF2 too, in cells and meshes of their own, and each method has one cutoff for them and the slab. Atoms count as bonded within 1.22 times the sum of their covalent radii plus 0.1 Å, and hollows of different stacking aren't told apart. Wavenumbers are with the slab held still, so by the reduced mass the stretch of a bond to one of its atoms is too low, by up to about half where that atom is much the lighter.", "search": "The learned potential PET-MAD relaxed 32 starts, which were made by docking it at random sites. It then tried 16 changes to the lowest. Another learned potential relaxed 48 more starts. DFT relaxed 3 of the proposed structures.", "known_errors": ["Against 9 binding energies of H, O and small molecules on Ru, Rh and Ir, derived from measurements, the mean absolute error was 0.33 eV (29% of the mean size) in rev-vdW-DF2, 0.49 (43%) in r²SCAN+rVV10, 0.33 (29%) in optB88-vdW and 0.29 (25%) in RPBE. In rev-vdW-DF2, all of them were too strong. RPBE's error is mostly that of NH₃ and two alkanes, which it binds too weakly or not at all. In rev-vdW-DF2, 7 differences between them of over 0.2 eV (0.61 on average) were 25% off, and 100% had the right sign. So rev-vdW-DF2 missed our pass mark (0.2 eV and 25%, with differences under 50% off and 85% right in sign). Trends between faces are barely tested. No measured case had a halogen, a precursor or a large ligand, or was on Mo or a compound.", "A random 75 early fragments were searched again, about three times as hard and from another seed. In rev-vdW-DF2 that found a state over 0.1 eV lower (3% of a mean formation energy) in 6 of them, by at most 0.8 eV. The larger ones among them had had about 50 to 65 starts on PET-MAD, where later ones have 112."], "adsorption_energy_eV": {"reaction": "H2O(g) → H2O*", "rev-vdW-DF2": -0.55, "r²SCAN+rVV10": -0.64, "optB88-vdW": -0.56, "RPBE": -0.2, "range": "0.44 eV, 90% of their mean size (0.09 eV without RPBE)", "signs": "agree"}, "desorption": {"about": "Whole, by detailed balance with an ideal gas, assuming that every collision sticks with no barrier, on 15 sites a nm². It may react sooner. The adsorbate's atoms vibrate harmonically on a rigid slab, with imaginary modes and those under 50 cm⁻¹ raised to that, which understates the entropy of what is loosely bound.", "°C": [200, 300, 400], "rev-vdW-DF2_zero_point_change_on_adsorbing_eV": 0.07, "free_energy_of_adsorption_at_10_Pa_eV": {"rev-vdW-DF2": [0.53, 0.74, 0.95], "r²SCAN+rVV10": [0.44, 0.65, 0.86], "optB88-vdW": [0.53, 0.74, 0.95], "RPBE": [0.88, 1.1, 1.31]}, "log10_rate_constant_per_s": {"rev-vdW-DF2": [10.0, 10.8, 11.3], "r²SCAN+rVV10": [8.9, 9.9, 10.6], "optB88-vdW": [9.9, 10.7, 11.3], "RPBE": [13.7, 13.9, 14.0], "range": [4.8, 4.0, 3.4], "range_without_RPBE": [1.1, 0.9, 0.7]}}, "in_rev-vdW-DF2": {"bonded": "O to 1 Al", "bonds_to_the_slab_Å": {"O1–Al(s)": [2.08]}, "own_bonds_Å": {"O1–H2": 0.98, "O1–H3": 0.98}, "bader_charge_e": -0.1, "bader_charges_e": {"O1": -1.24, "H2": 0.57, "H3": 0.57}, "work_function_eV": {"clean": 4.89, "with_it": 4.24}, "largest_move_of_a_slab_atom_Å": 0.13, "wavenumbers_cm-1": "71 96 171 235 482 575 1532 3483 3584", "poses_and_their_eV_above_it_on_the_structures_mesh": [["O to 1 Al", 0.0], ["O to 1 Al", 0.03], ["no bond to the slab", 0.38]], "structure_Å": "O1 0.00 0.00 2.20; H2 0.94 -0.01 2.48; H3 -0.37 0.87 2.46; Al(s) -0.04 -0.09 0.12"}, "run_times": ["a search for a fragment's poses with the learned potential PET-MAD (67 atoms): 101 s on 16 vCPUs (AMD EPYC).", "relaxations with a learned potential, and not DFT (67 atoms): 4 s on one shared H100.", "rev-vdW-DF2 relaxation of a slab, 4 runs (64 to 67 atoms): 23 to 56 s each on 16 vCPUs (AMD EPYC).", "rev-vdW-DF2 single point on a slab, with a search for lower electronic states, 3 runs (64 to 67 atoms): 11 to 148 s each on 16 vCPUs (AMD EPYC).", "r²SCAN+rVV10 single point on a slab, with a search for lower electronic states, 2 runs (64 to 67 atoms): 71 to 72 s each on 16 vCPUs (AMD EPYC).", "optB88-vdW single point on a slab, with a search for lower electronic states, 2 runs (64 to 67 atoms): 18 to 32 s each on 16 vCPUs (AMD EPYC, Intel Xeon).", "RPBE single point on a slab, with a search for lower electronic states, 2 runs (64 to 67 atoms): 17 to 19 s each on 16 vCPUs (AMD EPYC).", "rev-vdW-DF2 force constants of an adsorbate by finite differences in the DFT code (67 atoms): 130 s on 16 vCPUs (AMD EPYC)."]}